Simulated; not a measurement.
{"formula": "Cd2Os(CN)6", "space_group": "P-31m", "property": "Seebeck coefficient against doping and temperature", "of": {"carriers": "holes"}, "method": {"name": "Boltzmann equation at a constant relaxation time, on HSE06's bands with spin–orbit coupling, as our own script fitted them to its levels and r²SCAN's", "program": "The DFT code and BoltzTraP2 26.3.1", "known_error": "In our only tests with gaps over 1 eV in r²SCAN, on three oxides and TiCoSb, whose gaps reach 2.2 eV, it fell short of all 14 measured coefficients, typically by a third."}, "notes": ["BoltzTraP2 interpolated the bands from 71 k-points that symmetry leaves distinct, and misses further points near the edges by about 1 meV.", "Each mass is that of one parabolic band with as many holes and the same conductivity or Seebeck coefficient.", "The values without an axis are for grains of all orientations side by side.", "While one sign of carrier conducts, the coefficient depends on how the relaxation time changes with energy, and not on its length. The second set of values has scattering in proportion to the density of states, which in doped crystals missed measurements by more, nearly always falling short, and sometimes had the wrong sign.", "The highest power factor is sought among the dopings of 10¹⁷ to 10²¹ per cm³ that give the coefficient the carriers' own sign, and leave the Fermi level within 0.5 eV of the gap.", "Doping only moves the Fermi level in the static crystal's bands, which is crude at 10²¹ per cm³. Phonon drag and polarons are left out, and whether the crystal can be so doped or so heated isn't calculated.", "The remaining notes are on the crystal's structure and ground state.", "The gap in r²SCAN is typically 20 to 30% too narrow, by our tests.", "With spin–orbit coupling a gap in r²SCAN is usually too narrow, so it needn't be nearer the real one than the gap without."], "values": {"net_doping_per_cm3": [1e+18, 1e+19, 1e+20, 1e+21], "seebeck_coefficient_microvolt_per_K": {"300 K": [524, 329, 154, 62], "600 K": [649, 451, 261, 109], "900 K": [716, 518, 322, 142]}, "seebeck_coefficient_with_scattering_by_density_of_states_microvolt_per_K": {"300 K": [454, 259, 86, -28], "600 K": [564, 367, 176, 20], "900 K": [637, 439, 243, 68]}, "seebeck_coefficient_by_axis_microvolt_per_K": {"a": {"300 K": [528, 333, 159, 65], "600 K": [654, 456, 266, 110], "900 K": [718, 520, 324, 141]}, "c": {"300 K": [518, 322, 145, 53], "600 K": [640, 442, 253, 107], "900 K": [712, 514, 319, 144]}}, "conductivity_over_relaxation_time_1e18_per_ohm_m_s": {"300 K": [0.019, 0.19, 1.7, 8.7], "600 K": [0.011, 0.11, 1.0, 6.5], "900 K": [0.0068, 0.068, 0.65, 4.9]}, "conductivity_over_relaxation_time_by_axis_1e18_per_ohm_m_s": {"a": {"300 K": [0.018, 0.17, 1.6, 9.0], "600 K": [0.011, 0.11, 1.0, 6.5], "900 K": [0.0067, 0.067, 0.65, 4.8]}, "c": {"300 K": [0.022, 0.21, 1.9, 8.1], "600 K": [0.012, 0.12, 1.1, 6.3], "900 K": [0.007, 0.07, 0.67, 4.9]}}, "fermi_level_below_the_valence_band_top_eV": {"300 K": [-0.09, -0.03, 0.04, 0.17], "600 K": [-0.27, -0.15, -0.02, 0.13], "900 K": [-0.48, -0.3, -0.12, 0.08]}, "conductivity_mass_in_electron_masses": {"300 K": [1.5, 1.5, 1.7, 3.2], "600 K": [2.5, 2.5, 2.7, 4.4], "900 K": [4.1, 4.1, 4.3, 5.8]}, "seebeck_mass_in_electron_masses": {"300 K": [1.3, 1.3, 1.4, 2.1], "600 K": [1.7, 1.7, 1.7, 2.0], "900 K": [1.9, 1.9, 1.9, 1.9]}, "highest_power_factor_over_relaxation_time_1e10_W_per_m_K2_s": {"300 K": 4.0, "600 K": 9.0, "900 K": 11}, "doping_at_that_power_factor_per_cm3": {"300 K": 1e+20, "600 K": 4e+20, "900 K": 6e+20}, "seebeck_coefficient_at_that_power_factor_microvolt_per_K": {"300 K": 136, "600 K": 163, "900 K": 184}, "gap_of_these_bands_eV": 3.48}, "structure": {"cell": {"a": 6.363, "c": 6.616}, "sites": [["Cd", "2c", "1/3", "2/3", 0], ["Os", "1b", 0, 0, 0.5], ["C", "6k", 0.2501, 0, 0.3153], ["N", "6k", 0.3864, 0, 0.1956]], "relaxed_in": "r²SCAN", "starting_structure": "a calculated one from the Open Quantum Materials Database"}, "ground_state": {"method": "r²SCAN", "program": "dft", "energy_above_hull_meV_per_atom": 114, "magnetic_order": "none"}, "notes_on_the_results": {"notes": ["The bands are r²SCAN's, corrected by a fit to HSE06's own levels at 37 k-points. Near the edges the fit misses a point that is left out of it by about 1 meV, on average.", "The bands have a gap of 3.48 eV, against a gap of 2.76 eV in r²SCAN with spin–orbit coupling.", "Within 0.3 eV of their top, the valence bands have maxima at Γ (one valley)."]}, "run_times": {"this_property": ["r²SCAN+SOC single point with band energies, 4 runs (15 atoms, 4×4×4 k-mesh): from 5 s (bands at 7 k-points) to 13 s (bands at 62 k-points) on 16 vCPUs, summing to 38 s.", "Gaussian-process model of a hybrid's correction to the bands, 3 runs: 1 to 2 s each on 4 vCPUs (AMD EPYC), summing to 5 s.", "HSE06+SOC single point with band energies, 2 runs (15 atoms, 3×3×3 k-mesh, light settings): 84 s (bands at 12 k-points) and 92 s (bands at 18 k-points) on 16 vCPUs (AMD EPYC).", "BoltzTraP2, band interpolation and Boltzmann transport (15 atoms, 5 bands, 71 irreducible k-points): 4 s on 4 vCPUs (AMD EPYC).", "BoltzTraP2, band interpolation and search for valleys (15 atoms, 5 bands, 71 irreducible k-points): 2 s on 4 vCPUs (AMD EPYC).", "Together these used 58 vCPU-minutes."]}}